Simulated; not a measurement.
{"material": "amorphous SiO₂/largely crystalline HfO₂ with an oxide layer of 75% Ra and 25% Y", "family": "dipole layers between amorphous silica and largely crystalline hafnia", "design": {"dopant": "Ra", "codopant": "Y", "share": 25}, "added_cations_1e14_per_cm2": {"Ra": 5.44, "Y": 1.81}, "method": "Learned potentials made this structure. NEP89 quenched the two films, and PET-MAD relaxed them, and then, with every mass set to 25 u, melted the middle of the stack at 5000 K, held it at 3200 K for 4.5 ps, cooled it to 1400 K in 9 ps and then to 100 K, and relaxed it. r²SCAN at 500 eV (PAW, Γ point, dipole correction) then relaxed it for up to 12 steps, towards 0.12 eV/Å. Atoms tagged 0 stayed where the potentials put them, and those tagged 2 moved as one body. The undoped stacks' and crystalline oxides' values were calculated beforehand in the DFT code, with the same PAW files. A threshold shift is the vacuum step of a blank, which is the same stack with a layer of HfO₂, less this stack's.", "check_against_measurements": "This method missed its check: for six elements, differences between mean shifts were 0.32 V off, where 0.25 was allowed and predicting no change gives 0.44. That supports a large change's direction, and not its size. The other quantities are unchecked. No measured shift was compared for Ra. Measured with Y alone, in other stacks: −0.14 V for 0.1 nm of its oxide, and −0.22 V for 0.7 nm (Zheng et al., IEEE Transactions on Electron Devices, 2022).", "limits": "There is no silicon channel, gate metal or fixed charge, and the layer was put at the interface by hand. The potentials have no explicit long-range electrostatics. PET-MAD's energies favour large dipoles more than r²SCAN's do, so it probably exaggerates differences between layers. The slab's free faces can set its gap. The melt's height is fixed by an assumed volume for each oxide, which the added thickness mostly repeats.", "note": "This is one small glass. Its step scatters from glass to glass by 0.6 to 1.2 V, depending on the layer, so only the mean of many is a prediction. A state's shares are as the DFT code divides it among the atoms, and another division would give other shares.", "zero_of_the_shifts": "The blank only adds HfO₂ to HfO₂, which should shift nothing, yet its vacuum step lies 0.26 ± 0.05 V from that of the stack with no layer, for an unknown cause. So the zero of these shifts is unsure by about that much, and those from the blank were mostly more negative than the measured ones.", "threshold_shift_of_all_cells_V": {"mean": -0.952, "standard_error": 0.089, "cells": 128, "mean_from_the_stack_with_no_layer": -0.687}, "r2SCAN": {"vacuum_step_hafnia_less_silica_eV": -0.125, "slab_gap_eV": 3.609, "highest_filled_state_shares": {"O": 0.94, "Si": 0.0, "Hf": 0.06, "Y": 0.0, "Ra": 0.0}, "lowest_empty_state_shares": {"O": 0.62, "Si": 0.05, "Hf": 0.17, "Y": 0.02, "Ra": 0.13}, "threshold_shift_V": -1.552, "largest_force_left_eV_per_angstrom": 0.114, "dopants": {"Ra": {"effective_coordination_number": 6.13, "oxygen_bond_angstrom": 2.839, "share_of_its_oxygens_on_Si": 0.28, "share_of_its_oxygens_on_Hf": 0.84}, "Y": {"effective_coordination_number": 4.31, "oxygen_bond_angstrom": 2.201, "share_of_its_oxygens_on_Si": 0.7, "share_of_its_oxygens_on_Hf": 0.5}}, "Si_O_Si_bridges": 41, "oxygens_on_one_Si": 14, "O_O_bonds": 0}, "structure_from_the_learned_potentials": {"cell_angstrom": [10.5, 10.5, 30.0], "elements": "O O O O Si O O Si Si Si O O Si O O O O Si Si O O O O O Si Si O Si O O O O O Si Si Si O Si Si Si Si O O O O O O Si O O O O O O O O O O Si Si Si O O Si O O Si O O O Si O O O Hf O O Hf O O O Hf O O Hf O Hf Hf O O O O Hf Hf Hf O O O Hf Hf O O O O O O O Hf Hf Hf Hf O O Hf Hf O O O O Hf O O Hf Hf O Hf O Hf O O O Hf O O O O O O Hf O O O O O O O Y O Ra Ra Ra Ra O O O Y O Ra O O Ra", "tags": "01001011111001110110111010011010100000000111001001101010000100000110111021211212122221222112111221122222221111111222111112112112121212122222121111111111111111111", "positions_angstrom": [[6.782, 2.084, 7.456], [7.729, 5.973, 9.84], [2.41, 1.189, 8.254], [6.141, 0.869, 5.217], [4.381, 0.87, 13.165], [6.708, 7.78, 6.485], [4.045, 8.14, 15.82], [10.2, 1.314, 11.324], [0.456, 6.733, 11.832], [6.346, 6.62, 10.483], [2.233, 3.429, 11.191], [4.824, 8.987, 5.338], [7.979, 6.825, 6.903], [7.724, 9.73, 11.815], [4.383, 2.365, 12.412], [1.881, 7.435, 11.655], [10.348, 5.186, 8.139], [2.288, 0.494, 9.656], [9.243, 6.277, 9.142], [9.706, 1.882, 7.859], [1.031, 0.895, 10.518], [5.906, 8.307, 10.547], [10.2, 6.656, 10.369], [5.014, 4.557, 7.654], [6.366, 9.884, 11.047], [10.426, 5.354, 6.523], [1.465, 5.712, 6.071], [1.039, 3.656, 12.264], [2.223, 9.386, 9.323], [2.702, 5.34, 8.349], [0.664, 5.206, 12.44], [10.083, 3.88, 5.967], [10.221, 2.892, 11.682], [9.359, 0.531, 8.693], [7.016, 2.098, 5.844], [4.957, 0.007, 5.945], [5.346, 5.989, 5.395], [6.513, 0.741, 8.314], [1.21, 9.049, 7.977], [5.143, 7.518, 6.005], [9.977, 2.309, 6.313], [4.94, 6.095, 9.788], [10.219, 0.449, 12.675], [1.555, 2.873, 13.593], [9.336, 6.486, 6.028], [7.905, 10.429, 8.332], [5.179, 10.265, 12.17], [2.366, 6.455, 7.222], [0.948, 1.643, 5.978], [2.86, 0.162, 13.154], [6.139, 0.556, 9.915], [7.331, 5.355, 7.092], [6.477, 6.116, 12.002], [8.602, 1.874, 5.504], [4.303, 3.561, 9.875], [1.222, 7.476, 7.767], [6.362, 3.542, 5.444], [3.753, 7.246, 6.868], [2.174, 0.802, 6.658], [4.039, 8.264, 17.448], [5.979, 4.816, 6.373], [10.334, 9.829, 8.252], [5.356, 10.391, 7.542], [4.13, 4.898, 8.97], [1.809, 9.721, 6.63], [4.923, 1.118, 14.621], [3.626, 2.636, 11.002], [3.577, 0.885, 5.837], [9.096, 0.978, 10.224], [3.526, 1.072, 10.485], [4.14, 6.955, 14.685], [8.545, 7.534, 8.223], [7.659, 5.539, 22.957], [2.771, 9.211, 17.851], [2.407, 6.658, 23.253], [5.409, 8.996, 17.905], [9.595, 1.5, 21.076], [9.409, 1.406, 23.255], [7.94, 7.355, 14.638], [7.657, 8.065, 22.765], [4.836, 4.189, 19.63], [4.157, 4.074, 24.353], [4.149, 2.818, 22.77], [5.907, 8.03, 24.716], [2.407, 1.409, 23.255], [1.977, 1.154, 16.061], [5.909, 6.656, 23.248], [4.156, 9.323, 24.351], [2.41, 5.224, 24.783], [8.738, 4.934, 17.474], [9.233, 8.372, 19.295], [0.654, 8.064, 22.767], [7.775, 8.226, 20.746], [1.926, 0.554, 17.926], [0.22, 4.925, 18.152], [5.91, 5.222, 24.777], [0.655, 2.815, 22.772], [7.728, 10.124, 20.108], [9.701, 10.493, 19.63], [5.908, 1.407, 23.253], [9.408, 2.779, 24.725], [2.405, 8.031, 24.723], [5.907, 10.471, 24.78], [2.408, 10.473, 24.781], [4.157, 0.292, 22.961], [7.657, 2.814, 22.769], [2.222, 4.542, 18.098], [6.942, 5.907, 13.885], [3.26, 5.436, 19.533], [0.801, 2.711, 20.699], [4.024, 2.514, 20.505], [0.085, 9.844, 14.929], [7.861, 9.939, 15.624], [0.657, 9.32, 24.352], [7.658, 9.319, 24.35], [9.408, 10.469, 24.782], [9.307, 6.827, 21.183], [2.41, 1.403, 21.165], [2.357, 6.816, 20.85], [1.159, 0.916, 14.168], [6.126, 7.214, 20.734], [7.658, 0.29, 22.963], [9.048, 3.622, 15.897], [0.491, 7.627, 20.347], [9.407, 8.028, 24.719], [9.347, 0.497, 16.221], [10.374, 10.17, 17.684], [7.659, 4.073, 24.35], [10.198, 4.193, 19.909], [9.406, 5.222, 24.779], [2.776, 6.126, 14.718], [0.658, 4.071, 24.356], [0.591, 1.668, 18.959], [5.906, 2.782, 24.721], [3.563, 1.456, 18.713], [0.658, 0.288, 22.962], [0.66, 5.537, 22.963], [2.406, 2.782, 24.727], [9.41, 6.656, 23.25], [4.149, 8.067, 22.767], [9.986, 1.976, 15.02], [4.157, 5.541, 22.962], [5.676, 1.6, 21.053], [8.317, 2.07, 17.048], [5.36, 5.916, 15.102], [2.45, 3.952, 20.706], [8.814, 9.178, 13.528], [0.867, 9.564, 20.225], [4.152, 9.345, 20.538], [3.088, 3.77, 15.703], [7.519, 7.485, 17.257], [7.534, 3.716, 20.277], [10.086, 7.525, 12.928], [7.882, 4.315, 14.494], [4.506, 7.648, 13.3], [3.569, 8.597, 11.713], [0.666, 6.774, 18.504], [5.83, 0.92, 16.956], [3.94, 6.829, 18.17], [0.374, 4.437, 16.131], [0.762, 7.328, 15.564]]}, "structure_after_r2SCAN": {"cell_angstrom": [10.5, 10.5, 30.0], "elements": "O O O O Si O O Si Si Si O O Si O O O O Si Si O O O O O Si Si O Si O O O O O Si Si Si O Si Si Si Si O O O O O O Si O O O O O O O O O O Si Si Si O O Si O O Si O O O Si O O O Hf O O Hf O O O Hf O O Hf O Hf Hf O O O O Hf Hf Hf O O O Hf Hf O O O O O O O Hf Hf Hf Hf O O Hf Hf O O O O Hf O O Hf Hf O Hf O Hf O O O Hf O O O O O O Hf O O O O O O O Y O Ra Ra Ra Ra O O O Y O Ra O O Ra", "tags": "01001011111001110110111010011010100000000111001001101010000100000110111021211212122221222112111221122222221111111222111112112112121212122222121111111111111111111", "positions_angstrom": [[6.782, 2.084, 7.456], [7.736, 5.971, 9.848], [2.41, 1.189, 8.254], [6.141, 0.869, 5.217], [4.363, 0.842, 13.157], [6.708, 7.78, 6.485], [3.729, 7.81, 15.936], [10.213, 1.231, 11.349], [0.567, 6.648, 11.796], [6.343, 6.595, 10.506], [2.217, 3.358, 11.2], [4.824, 8.987, 5.338], [7.979, 6.825, 6.903], [7.749, 9.664, 11.827], [4.397, 2.326, 12.386], [2.026, 7.233, 11.489], [10.348, 5.186, 8.139], [2.3, 0.47, 9.653], [9.248, 6.276, 9.161], [9.706, 1.882, 7.859], [1.043, 0.833, 10.521], [5.915, 8.275, 10.573], [10.213, 6.643, 10.37], [5.014, 4.557, 7.654], [6.387, 9.852, 11.071], [10.426, 5.354, 6.523], [1.465, 5.712, 6.071], [1.031, 3.558, 12.295], [2.234, 9.374, 9.287], [2.702, 5.34, 8.349], [0.653, 5.115, 12.399], [10.083, 3.88, 5.967], [10.21, 2.806, 11.698], [9.359, 0.531, 8.693], [7.016, 2.098, 5.844], [4.957, 0.007, 5.945], [5.346, 5.989, 5.395], [6.513, 0.741, 8.314], [1.21, 9.049, 7.977], [5.143, 7.518, 6.005], [9.977, 2.309, 6.313], [4.96, 6.081, 9.763], [10.242, 0.34, 12.675], [1.522, 2.742, 13.607], [9.336, 6.486, 6.028], [7.905, 10.429, 8.332], [5.207, 10.247, 12.187], [2.366, 6.455, 7.222], [0.948, 1.643, 5.978], [2.871, 0.079, 13.122], [6.152, 0.52, 9.916], [7.331, 5.355, 7.092], [6.438, 6.044, 12.008], [8.602, 1.874, 5.504], [4.283, 3.561, 9.872], [1.222, 7.476, 7.767], [6.362, 3.542, 5.444], [3.753, 7.246, 6.868], [2.174, 0.802, 6.658], [3.928, 7.954, 17.555], [5.979, 4.816, 6.373], [10.334, 9.829, 8.252], [5.356, 10.391, 7.542], [4.13, 4.898, 8.97], [1.809, 9.721, 6.63], [4.855, 1.128, 14.623], [3.624, 2.608, 10.996], [3.577, 0.885, 5.837], [9.109, 0.944, 10.227], [3.55, 1.053, 10.45], [4.079, 6.748, 14.72], [8.545, 7.534, 8.223], [7.639, 5.164, 23.066], [2.696, 8.935, 18.006], [2.387, 6.283, 23.363], [5.337, 8.668, 17.883], [9.596, 1.123, 21.18], [9.389, 1.031, 23.364], [8.068, 7.111, 14.547], [7.636, 7.69, 22.874], [4.822, 3.874, 19.777], [4.137, 3.699, 24.463], [4.129, 2.442, 22.88], [5.887, 7.655, 24.826], [2.386, 1.034, 23.364], [1.988, 0.938, 16.109], [5.889, 6.281, 23.358], [4.136, 8.948, 24.461], [2.39, 4.849, 24.893], [8.701, 4.651, 17.58], [9.235, 7.983, 19.36], [0.634, 7.689, 22.877], [7.778, 7.814, 20.846], [1.948, 0.308, 17.978], [0.224, 4.592, 18.235], [5.89, 4.847, 24.886], [0.635, 2.44, 22.882], [7.732, 9.71, 20.262], [9.694, 10.109, 19.725], [5.888, 1.032, 23.363], [9.388, 2.404, 24.834], [2.385, 7.656, 24.832], [5.887, 10.096, 24.889], [2.388, 10.098, 24.89], [4.137, -0.083, 23.071], [7.637, 2.439, 22.879], [2.217, 4.148, 18.221], [6.962, 5.722, 13.884], [3.229, 5.086, 19.654], [0.775, 2.353, 20.808], [4.012, 2.176, 20.611], [0.088, 9.673, 14.94], [7.869, 9.685, 15.638], [0.637, 8.945, 24.462], [7.638, 8.944, 24.46], [9.388, 10.094, 24.891], [9.312, 6.439, 21.295], [2.403, 1.045, 21.266], [2.332, 6.446, 20.998], [1.127, 0.783, 14.234], [6.143, 6.798, 20.809], [7.638, -0.085, 23.072], [9.003, 3.401, 15.973], [0.485, 7.253, 20.461], [9.386, 7.653, 24.829], [9.331, 0.257, 16.272], [10.324, 9.904, 17.744], [7.639, 3.698, 24.459], [10.194, 3.822, 19.975], [9.386, 4.847, 24.888], [2.788, 5.821, 14.6], [0.638, 3.696, 24.466], [0.619, 1.312, 19.07], [5.886, 2.407, 24.831], [3.584, 1.148, 18.778], [0.638, -0.087, 23.071], [0.639, 5.162, 23.073], [2.386, 2.406, 24.836], [9.389, 6.28, 23.36], [4.129, 7.692, 22.877], [9.973, 1.767, 15.082], [4.136, 5.166, 23.072], [5.633, 1.236, 21.18], [8.259, 1.812, 17.056], [5.41, 5.85, 15.138], [2.426, 3.6, 20.834], [8.867, 9.004, 13.533], [0.811, 9.189, 20.396], [4.141, 9.035, 20.618], [3.114, 3.529, 15.772], [7.472, 7.214, 17.237], [7.53, 3.517, 20.448], [10.307, 7.526, 12.898], [7.853, 4.125, 14.55], [4.452, 7.627, 13.431], [3.575, 8.552, 11.822], [0.724, 6.414, 18.619], [5.762, 0.6, 16.943], [3.853, 6.543, 18.326], [0.339, 4.206, 16.201], [0.805, 7.105, 15.646]]}, "run_times": ["melt and quench of 2 cells with the learned potential PET-MAD, 64 runs (161 atoms): 4,298 to 8,013 s each on 4 vCPUs (AMD EPYC).", "r²SCAN relaxation, 128 runs (161 atoms): 317 to 2,439 s each on 16 vCPUs (AMD EPYC, Intel Xeon).", "HSE06 single point, 4 runs (161 atoms): 705 to 939 s each on 16 vCPUs (AMD EPYC, Intel Xeon)."]}